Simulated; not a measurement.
{"formula": "TlOsBr6", "space_group": "C2/c", "property": "band gap", "method": {"name": "HSE06, without phonons or spin–orbit coupling", "program": "dft", "known_error": "In our one test on a magnet of a 4d or 5d metal HSE06's gap was about 2 eV wider than the measured one, and in 44 magnetic insulators of 3d metals it missed by 0.7 eV on average."}, "notes": ["Whether the gap is direct is judged in the zone of the magnetic cell, which is twice as large as the crystal's primitive cell and folds its bands.", "Spin–orbit coupling, which is left out, may change this gap.", "The remaining notes are on the crystal's structure and ground state.", "The magnetic orders were compared without spin–orbit coupling, which is strong on Os, and can change which is lowest.", "r²SCAN+rVV10 can choose the wrong magnetic order, or give one to a crystal that really has none."], "caution": "The crystal's structure or ground state is in some doubt; see the notes after the results.", "structure": {"cell": {"a": 10.113, "b": 8.607, "c": 11.22, "beta": 94.82}, "sites": [["Tl", "4e", 0, 0.5146, 0.25], ["Os", "4c", 0.25, 0.25, 0], ["Br", "8f", 0.0262, 0.1737, 0.9194], ["Br", "8f", 0.1882, 0.2066, 0.2066], ["Br", "8f", 0.1834, 0.4745, 0.5072]], "relaxed_in": "r²SCAN+rVV10", "starting_structure": "a calculated one from the Alexandria database"}, "values": {"band_gap_eV": 1.11, "gap_type": "direct", "least_direct_gap_eV": 1.11, "band_gap_with_spin_orbit_eV": null}, "ground_state": {"method": "r²SCAN+rVV10", "program": "dft", "energy_above_hull_meV_per_atom": 0, "band_gap_eV": 0.55, "band_gap_with_spin_orbit_eV": 0.41, "magnetic_order": "antiferromagnetic"}, "notes_on_the_results": {"notes": ["HSE06 with spin–orbit coupling isn't set up here for magnets. The change that the coupling makes in r²SCAN+rVV10 would leave a gap of 0.97 eV, but what it does to this partly filled shell there needn't hold in HSE06.", "The remaining notes are on the crystal's structure and ground state.", "The ground state's band edges weren't searched for again with spin–orbit coupling, so its gap with that may be too wide."]}, "run_times": {"this_property": ["HSE06 single point with band energies (32 atoms, 8 k-points, bands at 5 k-points, spin-polarised): 2.1 min on 32 vCPUs (Intel Xeon)."]}}